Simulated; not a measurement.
{"formula": "C8H12O4", "space_group": "P-1", "property": "vacancy", "of": {"defect": "C vacancy", "site": ["C", "2i", 0.0915, 0.2331, 0.4637], "charge": 0}, "method": {"name": "r²SCAN+rVV10 supercell, relaxed in a fixed cell", "program": "dft", "known_error": "In 25 pure metals the vacancy's energy was 0.3 eV from the measured one on average and up to 1.1 eV off, and five vacancies other than O's in compounds with a gap were 0.2 to 1.1 eV too low; no alloy or metallic compound was checked, and of magnetic compounds only two oxides, whose O vacancies were 0.3 and 0.9 eV too high."}, "notes": ["It is in a supercell of 120 atoms that repeats every 9.7 Å.", "Only the neutral defect was calculated, though in a crystal with a gap a charged one may cost less.", "An element's sites are numbered in the order in which the structure lists them.", "The remaining notes are on the crystal's structure and ground state.", "In a crystal of molecules, the gap in r²SCAN+rVV10 was typically 35 to 45% narrower than by G₀W₀ in our tests."], "caution": "The crystal's structure or ground state is in some doubt; see the notes after the results.", "structure": {"cell": {"a": 5.651, "b": 5.908, "c": 6.175, "alpha": 92.59, "beta": 111.23, "gamma": 100.25}, "sites": [["C", "2i", 0.0915, 0.2331, 0.4637], ["C", "2i", 0.1654, 0.2293, 0.8833], ["C", "2i", 0.1913, 0.8759, 0.654], ["C", "2i", 0.2453, 0.1421, 0.6877], ["H", "2i", 0.041, 0.8312, 0.1538], ["H", "2i", 0.2088, 0.4182, 0.9104], ["H", "2i", 0.2701, 0.8109, 0.8227], ["H", "2i", 0.2766, 0.165, 0.0438], ["H", "2i", 0.2903, 0.8237, 0.5426], ["H", "2i", 0.4615, 0.6336, 0.322], ["O", "2i", 0.1973, 0.3938, 0.3921], ["O", "2i", 0.4855, 0.7766, 0.253]], "relaxed_in": "r²SCAN+rVV10", "starting_structure": "a measured one from the Crystallography Open Database"}, "values": {"formation_energy_with_its_atom_put_in_its_element_eV": -0.02, "the_same_with_no_atom_moved_eV": 6.99, "element_as": "graphite (space group P6_3/mmc)", "change_of_net_moment_muB": 0.0}, "ground_state": {"method": "r²SCAN+rVV10", "program": "dft", "energy_above_hull_meV_per_atom": 175, "magnetic_order": "none"}, "notes_on_the_results": {"notes": ["Of the sites that DFT relaxed, the cheapest is C1. Since its energy is below zero, the perfect crystal would give up some C to the element.", "Relaxing moves the nearest atom, O, by 1.00 Å inwards. The distances that shorten by 0.4 Å or more, to under 3.6 Å, are 2 C–O from 2.38 to 1.43 Å, 2 C–O from 3.54 to 2.44 Å, 1 C–O from 3.28 to 2.45 Å, 1 H–O from 2.53 to 2.02 Å, 1 C–O from 4.05 to 2.82 Å, 1 H–O from 3.00 to 2.09 Å and 8 more, which may include new bonds.", "The crystal's gap in r²SCAN+rVV10 is 3.65 eV, and the vacancy leaves no level deep in it, and no free electrons or holes.", "A learned potential (PET-OMat) gave DFT its first guesses, and found no other low minimum by pushing the atoms around this vacancy. From the undistorted crystal, DFT reached the same energy. Also relaxed: C2 from its first guess, 0.92 eV higher (its largest move is H's 1.85 Å and its shortest new contact is H–H at 0.74 Å); C2 from the undistorted crystal, 0.95 eV higher (its largest move is H's 1.48 Å and its shortest new contact is H–H at 0.74 Å). Further sites were relaxed only with that potential, which puts C3 and C4 higher, though it can misrank them.", "The remaining notes are on the crystal's structure and ground state.", "Its volume ends 8% smaller than in the measured structure from which it began. The calculation leaves out thermal and zero-point expansion.", "Another structure of this formula, in space group P2_1/c, made of separate C₄H₆O₂ molecules, lies 16 meV per atom below the crystal."]}, "run_times": {"this_property": ["The learned potential PET-OMat, relaxations of a supercell with a vacancy (119 atoms, 4 defect positions): 7.6 min on 16 vCPUs (AMD EPYC).", "r²SCAN+rVV10 relaxation in a fixed cell, 5 runs (8 k-points): from 24 s (119 atoms, 7 steps) to 67 s (119 atoms, 17 steps) on 16 vCPUs, summing to 3.4 min.", "r²SCAN+rVV10 single point, 12 runs: from 5 s (24 atoms, 90 k-points) to 51 s (119 atoms, 8 k-points, spin-polarised) on 16 vCPUs (Intel Xeon), summing to 5.9 min.", "r²SCAN+rVV10 single point (24 atoms, 40 k-points): 6 s on 4 vCPUs (Intel Xeon).", "Together these used 4.5 vCPU-hours.", "Its runs, timed or not, include those on the perfect crystal, but not any shared ones behind its element's energy."]}}